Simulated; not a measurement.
{"material": "amorphous Ge₀.₉Zr₀.₁O₂ on monolayer MoS₂", "family": "amorphous insulators on monolayer channels", "design": {"channel": "MoS2", "host": "Ge", "guest": "Zr", "share": 0.1, "nitrogen": 0}, "what": "one periodic stack of amorphous Ge₀.₉Zr₀.₁O₂ and monolayer MoS₂, with two interfaces", "formula": "Mo12Zr4Ge37H8O86S24", "method": "A stack is periodic, with one perfect trigonal prismatic sheet of 12 formula units between the two faces of a film of the insulator. The film was melted and quenched alone by the learned potential PET-MAD, with every mass set to 25 u, and four hydrogens on each face, which extra anions balance (two H₂O in an oxide). Restraints kept it within 21 Å, the anions apart, and each hydrogen on an anion near its face. That potential, with D3's dispersion, laid the sheet on the film and set the stack's height. Then r²SCAN+rVV10 relaxed its atoms for up to about eight steps at Γ, and r²SCAN at one other k-point lined up the sheet and the film's middle by the potentials at their atoms. The insulator's edges are medians over 6 cells of the glass alone, which PET-MAD quenched and r²SCAN relaxed. They are from PBE0 with 1/ε∞ of exact exchange, in one snapshot of PET-MAD's zero-point and 300 K vibrations. The sheet is cut from the 2H crystal, as r²SCAN+rVV10 relaxes that. Its edges are the free sheet's in HSE06, each moved as spin–orbit coupling moves r²SCAN's. The code is our DFT code, but for the crystal, the spin–orbit shifts and the glass's ε∞, which are VASP's.", "check_against_measurements": {"summary": "This method failed its check, against 20 barriers for holes by photoemission on MoS₂ and WS₂ of one or more layers. A change of insulator was 1.31 eV off (root mean square), where 0.5 was allowed and predicting no change gives 1.28. The values were 1.0 eV off, and the worst, one each of TiO₂ and ZnO, 2.5 eV. Three changes of channel on silica were 0.95 eV off, against 0.57. Six conduction edges by internal photoemission were from 0.4 eV too low to 1.4 eV too high. These figures are from before hydrogen was tethered to the anions in the melt. The channel's gap, which the barrier for electrons subtracts, is unchecked, as are the density, the permittivity and the bonds.", "properties": {}}, "caveats": ["The barriers rest on the dipoles of the film's faces, which the potential and the assumed amount of hydrogen set, and the standard errors leave that out. The potential feels no long-range field, and nothing keeps a film unpolarised. So a stack's barriers are for the film's middle, between faces whose own can differ by 2 eV. An insulator that is grown on a sheet may meet it quite differently, and its screening of the sheet's gap isn't included.", "A stack has a gap if r²SCAN gives it over 0.3 eV at its one k-point. The others are averaged in, and the mean is unsound if they are the majority.", "By our own rule, a cell is partly crystallised if its cations' strongest Bragg peak is over half a perfect crystal's. Glassy ones have 0.15 to 0.4 of it, and some lie between.", "The hybrid's gaps of these glasses can miss those of real films by about 2 eV either way. Silica's is 9.9 eV against a measured 8.9 (Afanas'ev and Stesmans, 2000).", "The quick quench leaves defects in some films, such as molecules of water, or silicon with under four anions."], "this_stack": {"electron_barrier_ev": 1.16, "hole_barrier_ev": 3.28, "r2scan_gap_at_one_k_point_ev": 2.112}, "mean_of_all_stacks": {"electron_barrier_ev": 1.04, "hole_barrier_ev": 3.397, "percent_with_a_gap": 100.0}, "partly_crystallised": false, "strongest_bragg_peak_of_the_cations": 0.203, "closest_pair_across_without_hydrogen": {"atoms": "S–O", "angstrom": 2.94}, "hydrogens_on_no_anion": 0, "oxygens_with_two_or_more_hydrogens": 0, "quench_ps": 14.7, "structure_from_learned_potential": {"lattice_angstrom": [[11.0, 0.0, 0.0], [-5.5, 9.526, 0.0], [0.0, 0.0, 27.295]], "sites_fractional": [["Mo", 0.1695, 0.6673, 0.0531], ["S", 0.8351, 0.3331, 0.9964], ["S", 0.8355, 0.333, 0.1104], ["Mo", 0.3361, 0.0008, 0.0533], ["S", 0.0022, 0.6677, 0.9965], ["S", 0.0026, 0.669, 0.1098], ["Mo", 0.1691, 0.1668, 0.053], ["S", 0.836, 0.8346, 0.9964], ["S", 0.8356, 0.8343, 0.1103], ["Mo", 0.336, 0.5001, 0.0528], ["S", 0.002, 0.1664, 0.996], ["S", 0.0027, 0.167, 0.1102], ["Mo", 0.5023, 0.8341, 0.0535], ["S", 0.1687, 0.5002, 0.9959], ["S", 0.1708, 0.5003, 0.1095], ["Mo", 0.501, 0.3319, 0.0533], ["S", 0.1695, 0.0004, 0.9961], ["S", 0.1693, 0.0012, 0.1101], ["Mo", 0.6686, 0.6674, 0.0534], ["S", 0.3359, 0.3333, 0.996], ["S", 0.3352, 0.3337, 0.1099], ["Mo", 0.8355, 0.0004, 0.0533], ["S", 0.5017, 0.6682, 0.9965], ["S", 0.5015, 0.6668, 0.1103], ["Mo", 0.6683, 0.1666, 0.0533], ["S", 0.3364, 0.8345, 0.9963], ["S", 0.3356, 0.8341, 0.1104], ["Mo", 0.8364, 0.5, 0.0536], ["S", 0.5023, 0.1666, 0.9961], ["S", 0.5021, 0.1671, 0.1104], ["Mo", 0.0025, 0.8348, 0.0531], ["S", 0.6695, 0.4985, 0.9973], ["S", 0.6684, 0.5002, 0.1101], ["Mo", 0.0024, 0.3331, 0.0531], ["S", 0.6689, 0.0004, 0.9963], ["S", 0.6692, 0.0008, 0.1104], ["Ge", 0.1742, 0.0434, 0.8187], ["O", 0.1702, 0.2982, 0.562], ["O", 0.8941, 0.3071, 0.6993], ["O", 0.1554, 0.5733, 0.6965], ["O", 0.115, 0.1508, 0.8473], ["Ge", 0.4744, 0.0383, 0.3081], ["O", 0.5923, 0.1412, 0.8533], ["O", 0.5278, 0.6547, 0.3487], ["O", 0.4153, 0.4367, 0.7291], ["O", 0.8514, 0.27, 0.7986], ["Zr", 0.9663, 0.4939, 0.4595], ["Ge", 0.7646, 0.756, 0.5113], ["O", 0.1115, 0.383, 0.8548], ["Ge", 0.5373, 0.379, 0.7208], ["O", 0.1807, 0.042, 0.7548], ["Ge", 0.4683, 0.597, 0.7583], ["O", 0.5271, 0.2663, 0.7682], ["O", 0.3731, 0.5561, 0.4381], ["Ge", 0.8329, 0.6555, 0.4096], ["Ge", 0.3625, 0.5865, 0.3765], ["Zr", 0.0199, 0.8159, 0.598], ["O", 0.8496, 0.7585, 0.6471], ["Ge", 0.5009, 0.3174, 0.6049], ["O", 0.5063, 0.1472, 0.4776], ["O", 0.6719, 0.3828, 0.325], ["Ge", 0.5141, 0.6433, 0.2847], ["O", 0.5645, 0.1518, 0.2588], ["O", 0.0277, 0.1778, 0.3756], ["O", 0.3952, 0.6969, 0.2653], ["O", 0.7178, 0.1882, 0.3975], ["O", 0.0645, 0.0046, 0.5797], ["Ge", 0.128, 0.8926, 0.439], ["O", 0.9056, 0.5513, 0.658], ["O", 0.9611, 0.5168, 0.8924], ["O", 0.2565, 0.4238, 0.347], ["O", 0.0047, 0.7065, 0.4369], ["O", 0.3771, 0.8613, 0.5199], ["O", 0.8077, 0.6867, 0.3494], ["Ge", 0.2819, 0.7278, 0.3028], ["Ge", 0.2032, 0.6529, 0.7533], ["O", 0.666, 0.0741, 0.526], ["O", 0.6537, 0.6548, 0.9048], ["Ge", 0.7183, 0.1142, 0.8251], ["O", 0.0749, 0.2204, 0.6627], ["O", 0.8053, 0.3602, 0.4982], ["Ge", 0.9044, 0.7694, 0.8003], ["O", 0.821, 0.8647, 0.7908], ["Ge", 0.6548, 0.0107, 0.3871], ["Ge", 0.043, 0.2663, 0.6041], ["O", 0.637, 0.3107, 0.5736], ["O", 0.7323, 0.6885, 0.4506], ["Ge", 0.8396, 0.7713, 0.2927], ["Ge", 0.828, 0.0806, 0.524], ["Ge", 0.997, 0.4619, 0.6665], ["O", 0.2071, 0.2622, 0.4571], ["O", 0.9364, 0.9523, 0.3062], ["O", 0.0201, 0.9213, 0.3987], ["O", 0.2595, 0.6646, 0.8838], ["O", 0.23, 0.191, 0.2861], ["Ge", 0.3841, 0.4068, 0.4527], ["O", 0.5902, 0.7422, 0.7243], ["Ge", 0.1023, 0.5384, 0.8571], ["Ge", 0.84, 0.6434, 0.6896], ["O", 0.3332, 0.6097, 0.5702], ["O", 0.6832, 0.7326, 0.2618], ["Ge", 0.6351, 0.5549, 0.8534], ["O", 0.0336, 0.4216, 0.6092], ["Ge", 0.7143, 0.8995, 0.7515], ["Ge", 0.454, 0.554, 0.5579], ["O", 0.6997, 0.5375, 0.7275], ["O", 0.8482, 0.0955, 0.8583], ["O", 0.8154, 0.0168, 0.7063], ["O", 0.4537, 0.1263, 0.3566], ["Ge", 0.7006, 0.3249, 0.27], ["O", 0.5341, 0.5945, 0.8161], ["O", 0.8805, 0.1306, 0.5843], ["O", 0.1304, 0.3689, 0.2514], ["Ge", 0.9565, 0.1899, 0.7101], ["O", 0.0604, 0.4187, 0.4176], ["O", 0.5384, 0.915, 0.4345], ["Zr", 0.6086, 0.2943, 0.3899], ["Ge", 0.2581, 0.3603, 0.2878], ["O", 0.4893, 0.3721, 0.4169], ["O", 0.1444, 0.8981, 0.6616], ["O", 0.4307, 0.4667, 0.2646], ["O", 0.072, 0.584, 0.798], ["O", 0.8354, 0.9368, 0.5028], ["Ge", 0.0579, 0.2647, 0.4318], ["Ge", 0.2488, 0.6993, 0.5453], ["O", 0.9668, 0.7489, 0.7407], ["O", 0.0302, 0.5242, 0.1967], ["O", 0.1294, 0.5923, 0.5012], ["O", 0.9404, 0.2052, 0.4808], ["O", 0.3125, 0.8952, 0.2893], ["O", 0.7684, 0.9418, 0.39], ["O", 0.055, 0.8691, 0.8353], ["O", 0.6028, 0.7058, 0.5385], ["Ge", 0.9875, 0.2344, 0.8227], ["Ge", 0.0337, 0.4551, 0.2544], ["Ge", 0.5081, 0.2279, 0.8306], ["O", 0.7037, 0.4386, 0.2235], ["Ge", 0.1549, 0.8934, 0.7218], ["Ge", 0.9359, 0.9979, 0.3681], ["O", 0.3571, 0.1735, 0.5807], ["O", 0.1063, 0.6024, 0.2928], ["O", 0.523, 0.2901, 0.6674], ["O", 0.804, 0.6083, 0.8288], ["Ge", 0.4279, 0.9582, 0.4664], ["O", 0.5757, 0.9632, 0.3287], ["O", 0.1528, 0.7428, 0.5844], ["O", 0.3347, 0.1079, 0.8472], ["O", 0.9244, 0.721, 0.2504], ["O", 0.333, 0.6239, 0.7771], ["O", 0.5591, 0.3769, 0.8671], ["O", 0.4959, 0.4762, 0.6074], ["O", 0.797, 0.4821, 0.4143], ["O", 0.6276, 0.9657, 0.7871], ["O", 0.8623, 0.3295, 0.2702], ["O", 0.2892, 0.9112, 0.4238], ["O", 0.0476, 0.2123, 0.765], ["O", 0.8781, 0.7182, 0.5421], ["Zr", 0.2051, 0.1463, 0.5374], ["O", 0.3023, 0.7029, 0.3654], ["O", 0.423, 0.4168, 0.5153], ["Ge", 0.6503, 0.2255, 0.5212], ["O", 0.259, 0.8329, 0.7488], ["O", 0.1573, 0.9844, 0.4916], ["H", 0.1316, 0.1194, 0.285], ["H", 0.6169, 0.4409, 0.2253], ["H", 0.8525, 0.6322, 0.2363], ["H", 0.0472, 0.6183, 0.2019], ["H", 0.6822, 0.6218, 0.933], ["H", 0.9016, 0.5376, 0.872], ["H", 0.3376, 0.665, 0.8674], ["H", 0.1878, 0.2216, 0.8678]]}, "structure_after_r2scan": {"lattice_angstrom": [[11.0, 0.0, 0.0], [-5.5, 9.526, 0.0], [0.0, 0.0, 27.295]], "sites_fractional": [["Mo", 0.1813, 0.6824, 0.0536], ["S", 0.8476, 0.3489, 0.9964], ["S", 0.8472, 0.348, 0.1109], ["Mo", 0.3474, 0.0157, 0.0537], ["S", 0.0145, 0.6827, 0.9966], ["S", 0.0149, 0.6832, 0.1108], ["Mo", 0.1808, 0.1825, 0.0536], ["S", 0.848, 0.8498, 0.9966], ["S", 0.8474, 0.8495, 0.1111], ["Mo", 0.3478, 0.5157, 0.0533], ["S", 0.0141, 0.1824, 0.9963], ["S", 0.0144, 0.1827, 0.1109], ["Mo", 0.514, 0.8494, 0.054], ["S", 0.1807, 0.5156, 0.9961], ["S", 0.1824, 0.5155, 0.1103], ["Mo", 0.5135, 0.3482, 0.0536], ["S", 0.1807, 0.0155, 0.9964], ["S", 0.1809, 0.0161, 0.1109], ["Mo", 0.6809, 0.6832, 0.0538], ["S", 0.3475, 0.3487, 0.9961], ["S", 0.3474, 0.3491, 0.1108], ["Mo", 0.8475, 0.016, 0.0537], ["S", 0.5138, 0.6836, 0.9968], ["S", 0.5138, 0.6821, 0.1111], ["Mo", 0.6807, 0.1825, 0.0536], ["S", 0.3478, 0.8493, 0.9965], ["S", 0.3472, 0.8491, 0.1111], ["Mo", 0.8487, 0.5155, 0.054], ["S", 0.5138, 0.1819, 0.9963], ["S", 0.5141, 0.1823, 0.111], ["Mo", 0.0142, 0.8494, 0.0538], ["S", 0.682, 0.5149, 0.9974], ["S", 0.6807, 0.5158, 0.1107], ["Mo", 0.0142, 0.349, 0.0535], ["S", 0.6805, 0.0157, 0.9965], ["S", 0.6811, 0.0163, 0.111], ["Ge", 0.1706, 0.0428, 0.8179], ["O", 0.1712, 0.2952, 0.564], ["O", 0.8945, 0.321, 0.699], ["O", 0.1591, 0.5808, 0.692], ["O", 0.1103, 0.151, 0.8454], ["Ge", 0.4752, 0.0286, 0.3094], ["O", 0.5902, 0.1443, 0.8535], ["O", 0.5289, 0.6497, 0.3501], ["O", 0.4163, 0.4365, 0.7286], ["O", 0.8422, 0.2588, 0.7952], ["Zr", 0.9654, 0.4929, 0.4595], ["Ge", 0.7566, 0.7445, 0.5122], ["O", 0.1024, 0.384, 0.8538], ["Ge", 0.5355, 0.3755, 0.7197], ["O", 0.1761, 0.0418, 0.754], ["Ge", 0.4675, 0.5977, 0.757], ["O", 0.5242, 0.263, 0.7673], ["O", 0.3764, 0.552, 0.4402], ["Ge", 0.8229, 0.6446, 0.4101], ["Ge", 0.3647, 0.5829, 0.3785], ["Zr", 0.0149, 0.8096, 0.5979], ["O", 0.8442, 0.7607, 0.6464], ["Ge", 0.4941, 0.3073, 0.6042], ["O", 0.5086, 0.1416, 0.4759], ["O", 0.6693, 0.3733, 0.3274], ["Ge", 0.5105, 0.6334, 0.2861], ["O", 0.5626, 0.1437, 0.2605], ["O", 0.0181, 0.1749, 0.3738], ["O", 0.3902, 0.6854, 0.2671], ["O", 0.7194, 0.179, 0.3989], ["O", 0.0573, 0.9974, 0.5782], ["Ge", 0.1274, 0.8903, 0.4377], ["O", 0.9128, 0.5649, 0.6545], ["O", 0.9464, 0.5153, 0.887], ["O", 0.2586, 0.4164, 0.3513], ["O", 0.9973, 0.7059, 0.4364], ["O", 0.3777, 0.8591, 0.5209], ["O", 0.8094, 0.6891, 0.3509], ["Ge", 0.2789, 0.7188, 0.3046], ["Ge", 0.2003, 0.6522, 0.7504], ["O", 0.6638, 0.0679, 0.5256], ["O", 0.6565, 0.6597, 0.9035], ["Ge", 0.7115, 0.1096, 0.8257], ["O", 0.0658, 0.2224, 0.6634], ["O", 0.8079, 0.353, 0.4985], ["Ge", 0.9011, 0.7714, 0.799], ["O", 0.827, 0.8748, 0.7884], ["Ge", 0.6569, 0.0015, 0.388], ["Ge", 0.0389, 0.2645, 0.6038], ["O", 0.6323, 0.306, 0.572], ["O", 0.7225, 0.6751, 0.4518], ["Ge", 0.8359, 0.7651, 0.2926], ["Ge", 0.8249, 0.072, 0.5237], ["Ge", 0.9987, 0.4694, 0.6633], ["O", 0.2041, 0.2562, 0.4558], ["O", 0.9306, 0.947, 0.3046], ["O", 0.044, 0.9375, 0.3937], ["O", 0.2453, 0.6716, 0.8792], ["O", 0.2251, 0.1814, 0.2912], ["Ge", 0.3817, 0.3986, 0.4527], ["O", 0.5922, 0.7427, 0.7233], ["Ge", 0.0906, 0.5378, 0.8537], ["Ge", 0.837, 0.6448, 0.6884], ["O", 0.3275, 0.6027, 0.57], ["O", 0.6783, 0.7218, 0.2621], ["Ge", 0.631, 0.5573, 0.8526], ["O", 0.0272, 0.4192, 0.6063], ["Ge", 0.7097, 0.9015, 0.7516], ["Ge", 0.4441, 0.5416, 0.5582], ["O", 0.6991, 0.5326, 0.7257], ["O", 0.8442, 0.0967, 0.859], ["O", 0.802, 0.0269, 0.7073], ["O", 0.4534, 0.1135, 0.359], ["Ge", 0.6985, 0.317, 0.2719], ["O", 0.5328, 0.6012, 0.8153], ["O", 0.8786, 0.1266, 0.5836], ["O", 0.1263, 0.3595, 0.2559], ["Ge", 0.9482, 0.1971, 0.711], ["O", 0.0579, 0.4143, 0.4191], ["O", 0.5379, 0.9055, 0.435], ["Zr", 0.6059, 0.2817, 0.3919], ["Ge", 0.2545, 0.3515, 0.2916], ["O", 0.4883, 0.3633, 0.4182], ["O", 0.1405, 0.8989, 0.6607], ["O", 0.4267, 0.4559, 0.2679], ["O", 0.0636, 0.5763, 0.7927], ["O", 0.8261, 0.9245, 0.5033], ["Ge", 0.0544, 0.2585, 0.4307], ["Ge", 0.2475, 0.697, 0.5455], ["O", 0.9632, 0.7492, 0.7395], ["O", 0.0298, 0.5146, 0.199], ["O", 0.1295, 0.5937, 0.5005], ["O", 0.9436, 0.1928, 0.4814], ["O", 0.3128, 0.8872, 0.2907], ["O", 0.7711, 0.933, 0.3912], ["O", 0.0524, 0.8677, 0.8341], ["O", 0.5958, 0.6927, 0.54], ["Ge", 0.9826, 0.2327, 0.8222], ["Ge", 0.0309, 0.4473, 0.257], ["Ge", 0.5045, 0.2283, 0.8301], ["O", 0.7044, 0.4315, 0.2253], ["Ge", 0.1509, 0.8933, 0.7211], ["Ge", 0.9379, 0.9944, 0.3667], ["O", 0.3515, 0.162, 0.5799], ["O", 0.1028, 0.594, 0.2959], ["O", 0.5197, 0.2837, 0.6667], ["O", 0.7976, 0.6084, 0.8257], ["Ge", 0.4278, 0.9507, 0.4662], ["O", 0.5779, 0.9547, 0.3295], ["O", 0.1508, 0.7385, 0.5849], ["O", 0.3312, 0.1063, 0.8461], ["O", 0.9228, 0.7131, 0.2521], ["O", 0.3299, 0.6228, 0.7738], ["O", 0.5528, 0.3787, 0.8652], ["O", 0.4855, 0.464, 0.6078], ["O", 0.7935, 0.4741, 0.4151], ["O", 0.6184, 0.9557, 0.7902], ["O", 0.86, 0.3217, 0.2731], ["O", 0.286, 0.8993, 0.425], ["O", 0.0447, 0.2146, 0.7642], ["O", 0.8733, 0.7092, 0.5421], ["Zr", 0.1995, 0.1402, 0.537], ["O", 0.3019, 0.6968, 0.3673], ["O", 0.4169, 0.4053, 0.5156], ["Ge", 0.65, 0.2201, 0.5206], ["O", 0.2546, 0.8324, 0.748], ["O", 0.1557, 0.9806, 0.4907], ["H", 0.1294, 0.1122, 0.2829], ["H", 0.6152, 0.4293, 0.2235], ["H", 0.8514, 0.626, 0.2366], ["H", 0.0431, 0.608, 0.2025], ["H", 0.6808, 0.6237, 0.9322], ["H", 0.8907, 0.5407, 0.8663], ["H", 0.3266, 0.6698, 0.8668], ["H", 0.1665, 0.2011, 0.8737]]}, "definitions": "The barrier for holes is the channel's valence edge less the insulator's, and that for electrons is the insulator's conduction edge less the channel's. By our own rule, the glass's valence edge passes over one filled level for every 20 anions, which in oxides usually puts it 0.2 to 0.7 eV under the highest, and with nitrogen can put it further. Its conduction edge passes over up to as many empty levels that are spread over fewer than ten atoms.", "run_times": ["r²SCAN and HSE06 on the channel in our DFT code, 2 runs (3 to 12 atoms): 8 to 30 s each on 16 vCPUs (AMD EPYC, Intel Xeon).", "melt, quench and vibrations of the glass with PET-MAD, 6 runs (114 atoms): 2,086 to 2,244 s each on 4 vCPUs (AMD EPYC).", "r²SCAN relaxation of the glass in our DFT code, 6 runs (114 atoms): 181 to 609 s each on 16 vCPUs (AMD EPYC, Intel Xeon).", "levels of the glass in our DFT code, once with HSE06 and twice with dielectric-dependent PBE0, 6 runs (114 atoms): 412 to 1,887 s each on 16 vCPUs (AMD EPYC, Intel Xeon).", "melt and quench of the film with PET-MAD, 16 runs (135 atoms): 2,010 to 2,545 s each on 4 vCPUs (AMD EPYC).", "relaxation of the sheet on the film with PET-MAD and D3, 16 runs (171 atoms): 427 to 682 s each on 4 vCPUs (AMD EPYC).", "r²SCAN+rVV10 relaxation of the stack in our DFT code, 16 runs (171 atoms): 68 to 166 s each on 16 vCPUs (AMD EPYC, Intel Xeon)."]}